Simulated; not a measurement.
{"material": "amorphous Y₀.₇Al₀.₃O₁.₅ on GaN", "family": "amorphous insulators on GaN and silicon carbide", "design": {"channel": "GaN", "host": "Y", "guest": "Al", "share": 0.3, "nitrogen": 0}, "what": "one periodic stack of amorphous Y₀.₇Al₀.₃O₁.₅ and GaN(0001), with two interfaces", "formula": "Al13Ga120Y31H18N120O75", "method": "Quenched from the melt with the learned potential PET-MAD, and partly relaxed in r²SCAN with the channel's inner planes held. The barriers use this stack's line-up, HSE06 edges for the channel, and dielectric-dependent PBE0 edges for the vibrating glass. The channel is two mirrored halves, whose backs are capped with hydrogen and face each other across a gap.", "check_against_measurements": {"summary": "Barriers for holes were compared with 18 photoemission values from three groups, mostly of simple oxides on GaN. A change of insulator within one group's values was 0.63 eV off, against 1.03 eV for predicting no change, but among the metal oxides alone it was hardly better than predicting no change. Barriers for electrons failed the same check (1.6 eV off, no better than no change), and oxynitrides, the interface's own dipole and the other properties are unchecked.", "properties": {"barrier for holes": {"bar": "missed, with an error in a change of 0.63 eV, where 0.5 was allowed and predicting no change gives 1.03", "least_change_taken_as_resolved": "0.65 eV"}}, "failed": {"barrier for electrons": "an error in a change of 1.63 eV, against a bar of 0.50 and 1.60 for predicting no change"}}, "known_limit": "Against 12 measured cases on GaN and SiC, ten of this method's conduction edges were within about 0.8 eV, as often high as low. MgO's was about 3 eV too low, and that of an oxide of Al and Ti 1.5 eV too high. So a change in the barrier for electrons between insulators was no better than predicting none.", "caveats": ["By our own rule, a cell is partly crystallised if its cations' strongest Bragg peak is over half a perfect crystal's. Glassy ones have 0.15 to 0.4 of it, and some lie between.", "The hybrid's gaps of these glasses can miss those of real films by about 2 eV either way. Silica's is 9.9 eV against a measured 8.9 (Afanas'ev and Stesmans, 2000), and MgO's barriers on GaN are 2.3 eV for holes and 0.1 for electrons, against a measured 1.2 and 2.8 (Supardan and colleagues, 2019)."], "quench_ps": 13.8, "partly_crystallised": false, "strongest_bragg_peak_of_the_cations": 0.283, "barriers_ev": {"electrons": 1.906, "holes": 0.818}, "r2scan_gap_at_one_k_point_ev": 2.296, "largest_force_left_ev_angstrom": 0.111, "structure_from_learned_potential": {"lattice_angstrom": [[9.567, 5.524, 0.0], [-9.567, 5.524, 0.0], [0.0, 0.0, 46.267]], "sites_fractional": [["Ga", 0.9963, 0.5001, 0.6048], ["Ga", 0.1662, 0.8371, 0.6068], ["Ga", 0.0008, 0.0075, 0.6028], ["Ga", 0.1725, 0.3353, 0.6075], ["Ga", 0.3256, 0.6633, 0.6057], ["Ga", 0.3346, 0.1704, 0.6063], ["Ga", 0.5057, 0.5024, 0.6062], ["Ga", 0.6635, 0.8329, 0.608], ["Ga", 0.5001, 0.0029, 0.6053], ["Ga", 0.6656, 0.3342, 0.6052], ["Ga", 0.8374, 0.6755, 0.6071], ["Ga", 0.8372, 0.1689, 0.609], ["N", 0.1627, 0.6689, 0.5924], ["N", 0.3325, 0.0016, 0.5927], ["N", 0.1717, 0.173, 0.5917], ["N", 0.3367, 0.5025, 0.5931], ["N", 0.4953, 0.8323, 0.5936], ["N", 0.5011, 0.3344, 0.5916], ["N", 0.6701, 0.672, 0.5927], ["N", 0.8279, 0.0011, 0.5931], ["N", 0.6704, 0.1676, 0.5927], ["N", 0.8302, 0.5045, 0.5926], ["N", 0.0022, 0.8384, 0.5917], ["N", 0.0044, 0.3347, 0.5933], ["Ga", 0.1662, 0.6674, 0.5501], ["Ga", 0.3327, 0.0001, 0.5504], ["Ga", 0.1683, 0.1683, 0.5498], ["Ga", 0.3337, 0.5, 0.5506], ["Ga", 0.4997, 0.8331, 0.5507], ["Ga", 0.5, 0.3334, 0.55], ["Ga", 0.6675, 0.6676, 0.5506], ["Ga", 0.8315, 0.0001, 0.5505], ["Ga", 0.6679, 0.1668, 0.5504], ["Ga", 0.8324, 0.5009, 0.5502], ["Ga", 0.0002, 0.8331, 0.55], ["Ga", 0.0006, 0.3327, 0.5507], ["N", 0.0, 0.5, 0.5365], ["N", 0.1667, 0.8333, 0.5365], ["N", 0.0, 0.0, 0.5365], ["N", 0.1667, 0.3333, 0.5365], ["N", 0.3333, 0.6667, 0.5365], ["N", 0.3333, 0.1667, 0.5365], ["N", 0.5, 0.5, 0.5365], ["N", 0.6667, 0.8333, 0.5365], ["N", 0.5, 0.0, 0.5365], ["N", 0.6667, 0.3333, 0.5365], ["N", 0.8333, 0.6667, 0.5365], ["N", 0.8333, 0.1667, 0.5365], ["Ga", 0.0, 0.5, 0.4942], ["Ga", 0.1667, 0.8333, 0.4942], ["Ga", 0.0, 0.0, 0.4942], ["Ga", 0.1667, 0.3333, 0.4942], ["Ga", 0.3333, 0.6667, 0.4942], ["Ga", 0.3333, 0.1667, 0.4942], ["Ga", 0.5, 0.5, 0.4942], ["Ga", 0.6667, 0.8333, 0.4942], ["Ga", 0.5, 0.0, 0.4942], ["Ga", 0.6667, 0.3333, 0.4942], ["Ga", 0.8333, 0.6667, 0.4942], ["Ga", 0.8333, 0.1667, 0.4942], ["N", 0.1667, 0.6667, 0.4803], ["N", 0.3333, 1.0, 0.4803], ["N", 0.1667, 0.1667, 0.4803], ["N", 0.3333, 0.5, 0.4803], ["N", 0.5, 0.8333, 0.4803], ["N", 0.5, 0.3333, 0.4803], ["N", 0.6667, 0.6667, 0.4803], ["N", 0.8333, 1.0, 0.4803], ["N", 0.6667, 0.1667, 0.4803], ["N", 0.8333, 0.5, 0.4803], ["N", 0.0, 0.8333, 0.4803], ["N", 1.0, 0.3333, 0.4803], ["Ga", 0.1667, 0.6667, 0.438], ["Ga", 0.3333, 1.0, 0.438], ["Ga", 0.1667, 0.1667, 0.438], ["Ga", 0.3333, 0.5, 0.438], ["Ga", 0.5, 0.8333, 0.438], ["Ga", 0.5, 0.3333, 0.438], ["Ga", 0.6667, 0.6667, 0.438], ["Ga", 0.8333, 1.0, 0.438], ["Ga", 0.6667, 0.1667, 0.438], ["Ga", 0.8333, 0.5, 0.438], ["Ga", 0.0, 0.8333, 0.438], ["Ga", 1.0, 0.3333, 0.438], ["N", 0.0, 0.5, 0.4242], ["N", 0.1667, 0.8333, 0.4242], ["N", 0.0, 0.0, 0.4242], ["N", 0.1667, 0.3333, 0.4242], ["N", 0.3333, 0.6667, 0.4242], ["N", 0.3333, 0.1667, 0.4242], ["N", 0.5, 0.5, 0.4242], ["N", 0.6667, 0.8333, 0.4242], ["N", 0.5, 0.0, 0.4242], ["N", 0.6667, 0.3333, 0.4242], ["N", 0.8333, 0.6667, 0.4242], ["N", 0.8333, 0.1667, 0.4242], ["Ga", 0.0, 0.5, 0.3819], ["Ga", 0.1667, 0.8333, 0.3819], ["Ga", 0.0, 0.0, 0.3819], ["Ga", 0.1667, 0.3333, 0.3819], ["Ga", 0.3333, 0.6667, 0.3819], ["Ga", 0.3333, 0.1667, 0.3819], ["Ga", 0.5, 0.5, 0.3819], ["Ga", 0.6667, 0.8333, 0.3819], ["Ga", 0.5, 0.0, 0.3819], ["Ga", 0.6667, 0.3333, 0.3819], ["Ga", 0.8333, 0.6667, 0.3819], ["Ga", 0.8333, 0.1667, 0.3819], ["N", 0.1667, 0.6667, 0.3681], ["N", 0.3333, 1.0, 0.3681], ["N", 0.1667, 0.1667, 0.3681], ["N", 0.3333, 0.5, 0.3681], ["N", 0.5, 0.8333, 0.3681], ["N", 0.5, 0.3333, 0.3681], ["N", 0.6667, 0.6667, 0.3681], ["N", 0.8333, 1.0, 0.3681], ["N", 0.6667, 0.1667, 0.3681], ["N", 0.8333, 0.5, 0.3681], ["N", 0.0, 0.8333, 0.3681], ["N", 1.0, 0.3333, 0.3681], ["H", 0.3333, 1.0, 0.346], ["H", 0.1667, 0.1667, 0.346], ["H", 0.3333, 0.5, 0.346], ["H", 0.5, 0.8333, 0.346], ["H", 0.6667, 0.6667, 0.346], ["H", 0.6667, 0.1667, 0.346], ["H", 0.8333, 0.5, 0.346], ["H", 0.0, 0.8333, 0.346], ["H", 1.0, 0.3333, 0.346], ["Ga", 0.002, 0.4995, 0.9978], ["Ga", 0.1693, 0.8323, 0.0081], ["Ga", 0.0044, 0.008, 0.0083], ["Ga", 0.1751, 0.3397, 0.0001], ["Ga", 0.3463, 0.6735, 0.9955], ["Ga", 0.3271, 0.1574, 0.9983], ["Ga", 0.5026, 0.4964, 0.9984], ["Ga", 0.6702, 0.8307, 0.9985], ["Ga", 0.5074, 0.0046, 0.0009], ["Ga", 0.6708, 0.3372, 0.9984], ["Ga", 0.8468, 0.6747, 0.9995], ["Ga", 0.8371, 0.1719, 0.9977], ["N", 0.1731, 0.666, 0.0122], ["N", 0.3368, 0.9995, 0.0149], ["N", 0.1717, 0.1721, 0.0154], ["N", 0.3413, 0.5083, 0.0131], ["N", 0.507, 0.8365, 0.0134], ["N", 0.4968, 0.3259, 0.0125], ["N", 0.6736, 0.6652, 0.0127], ["N", 0.834, 0.0023, 0.0134], ["N", 0.6731, 0.1718, 0.0136], ["N", 0.8384, 0.5039, 0.0135], ["N", 0.0071, 0.8423, 0.0165], ["N", 0.0041, 0.3348, 0.0133], ["Ga", 0.1677, 0.6633, 0.056], ["Ga", 0.3359, 0.0024, 0.0572], ["Ga", 0.1696, 0.1696, 0.0573], ["Ga", 0.3352, 0.502, 0.0553], ["Ga", 0.5002, 0.8329, 0.0554], ["Ga", 0.5003, 0.3328, 0.055], ["Ga", 0.6671, 0.6659, 0.0552], ["Ga", 0.8307, 0.0004, 0.0565], ["Ga", 0.6684, 0.1684, 0.0556], ["Ga", 0.8339, 0.4998, 0.0555], ["Ga", 0.999, 0.8327, 0.0586], ["Ga", 0.0002, 0.3331, 0.0554], ["N", 0.0, 0.5, 0.07], ["N", 0.1667, 0.8333, 0.07], ["N", 0.0, 0.0, 0.07], ["N", 0.1667, 0.3333, 0.07], ["N", 0.3333, 0.6667, 0.07], ["N", 0.3333, 0.1667, 0.07], ["N", 0.5, 0.5, 0.07], ["N", 0.6667, 0.8333, 0.07], ["N", 0.5, 0.0, 0.07], ["N", 0.6667, 0.3333, 0.07], ["N", 0.8333, 0.6667, 0.07], ["N", 0.8333, 0.1667, 0.07], ["Ga", 0.0, 0.5, 0.1123], ["Ga", 0.1667, 0.8333, 0.1123], ["Ga", 0.0, 0.0, 0.1123], ["Ga", 0.1667, 0.3333, 0.1123], ["Ga", 0.3333, 0.6667, 0.1123], ["Ga", 0.3333, 0.1667, 0.1123], ["Ga", 0.5, 0.5, 0.1123], ["Ga", 0.6667, 0.8333, 0.1123], ["Ga", 0.5, 0.0, 0.1123], ["Ga", 0.6667, 0.3333, 0.1123], ["Ga", 0.8333, 0.6667, 0.1123], ["Ga", 0.8333, 0.1667, 0.1123], ["N", 0.1667, 0.6667, 0.1261], ["N", 0.3333, 1.0, 0.1261], ["N", 0.1667, 0.1667, 0.1261], ["N", 0.3333, 0.5, 0.1261], ["N", 0.5, 0.8333, 0.1261], ["N", 0.5, 0.3333, 0.1261], ["N", 0.6667, 0.6667, 0.1261], ["N", 0.8333, 1.0, 0.1261], ["N", 0.6667, 0.1667, 0.1261], ["N", 0.8333, 0.5, 0.1261], ["N", 0.0, 0.8333, 0.1261], ["N", 1.0, 0.3333, 0.1261], ["Ga", 0.1667, 0.6667, 0.1684], ["Ga", 0.3333, 1.0, 0.1684], ["Ga", 0.1667, 0.1667, 0.1684], ["Ga", 0.3333, 0.5, 0.1684], ["Ga", 0.5, 0.8333, 0.1684], ["Ga", 0.5, 0.3333, 0.1684], ["Ga", 0.6667, 0.6667, 0.1684], ["Ga", 0.8333, 1.0, 0.1684], ["Ga", 0.6667, 0.1667, 0.1684], ["Ga", 0.8333, 0.5, 0.1684], ["Ga", 0.0, 0.8333, 0.1684], ["Ga", 1.0, 0.3333, 0.1684], ["N", 0.0, 0.5, 0.1822], ["N", 0.1667, 0.8333, 0.1822], ["N", 0.0, 0.0, 0.1822], ["N", 0.1667, 0.3333, 0.1822], ["N", 0.3333, 0.6667, 0.1822], ["N", 0.3333, 0.1667, 0.1822], ["N", 0.5, 0.5, 0.1822], ["N", 0.6667, 0.8333, 0.1822], ["N", 0.5, 0.0, 0.1822], ["N", 0.6667, 0.3333, 0.1822], ["N", 0.8333, 0.6667, 0.1822], ["N", 0.8333, 0.1667, 0.1822], ["Ga", 0.0, 0.5, 0.2245], ["Ga", 0.1667, 0.8333, 0.2245], ["Ga", 0.0, 0.0, 0.2245], ["Ga", 0.1667, 0.3333, 0.2245], ["Ga", 0.3333, 0.6667, 0.2245], ["Ga", 0.3333, 0.1667, 0.2245], ["Ga", 0.5, 0.5, 0.2245], ["Ga", 0.6667, 0.8333, 0.2245], ["Ga", 0.5, 0.0, 0.2245], ["Ga", 0.6667, 0.3333, 0.2245], ["Ga", 0.8333, 0.6667, 0.2245], ["Ga", 0.8333, 0.1667, 0.2245], ["N", 0.1667, 0.6667, 0.2384], ["N", 0.3333, 1.0, 0.2384], ["N", 0.1667, 0.1667, 0.2384], ["N", 0.3333, 0.5, 0.2384], ["N", 0.5, 0.8333, 0.2384], ["N", 0.5, 0.3333, 0.2384], ["N", 0.6667, 0.6667, 0.2384], ["N", 0.8333, 1.0, 0.2384], ["N", 0.6667, 0.1667, 0.2384], ["N", 0.8333, 0.5, 0.2384], ["N", 0.0, 0.8333, 0.2384], ["N", 1.0, 0.3333, 0.2384], ["H", 0.3333, 1.0, 0.2604], ["H", 0.1667, 0.1667, 0.2604], ["H", 0.3333, 0.5, 0.2604], ["H", 0.5, 0.8333, 0.2604], ["H", 0.6667, 0.6667, 0.2604], ["H", 0.6667, 0.1667, 0.2604], ["H", 0.8333, 0.5, 0.2604], ["H", 0.0, 0.8333, 0.2604], ["H", 1.0, 0.3333, 0.2604], ["O", 0.5779, 0.0027, 0.7874], ["Al", 0.0185, 0.8855, 0.658], ["O", 0.0519, 0.5013, 0.7428], ["Al", 0.0414, 0.1511, 0.8811], ["O", 0.7708, 0.927, 0.7642], ["O", 0.2324, 0.2518, 0.7105], ["O", 0.8025, 0.3005, 0.8263], ["O", 0.4121, 0.4688, 0.7647], ["O", 0.1585, 0.4181, 0.7855], ["O", 0.0998, 0.4865, 0.8983], ["O", 0.4037, 0.6853, 0.7498], ["O", 0.0059, 0.7202, 0.905], ["O", 0.0315, 0.9587, 0.6925], ["O", 0.9435, 0.1712, 0.797], ["Y", 0.2731, 0.4664, 0.8715], ["O", 0.6883, 0.3518, 0.9592], ["O", 0.9946, 0.6137, 0.7965], ["Y", 0.413, 0.3595, 0.6796], ["O", 0.8644, 0.7237, 0.6473], ["Al", 0.9356, 0.8287, 0.7211], ["O", 0.1767, 0.2732, 0.903], ["O", 0.3192, 0.8969, 0.7514], ["O", 0.1188, 0.5367, 0.8426], ["O", 0.4444, 0.4759, 0.8965], ["O", 0.5614, 0.9536, 0.9123], ["Y", 0.8038, 0.647, 0.8053], ["Y", 0.6345, 0.6588, 0.7498], ["O", 0.868, 0.7263, 0.7565], ["O", 0.9342, 0.8903, 0.8109], ["Y", 0.6786, 0.6695, 0.6736], ["O", 0.8593, 0.1963, 0.6494], ["O", 0.9249, 0.1865, 0.7192], ["Al", 0.9385, 0.3578, 0.7198], ["Y", 0.2519, 0.4593, 0.7355], ["O", 0.532, 0.3037, 0.8364], ["O", 0.45, 0.2111, 0.7559], ["Y", 0.584, 0.1421, 0.8288], ["O", 0.7711, 0.3634, 0.8969], ["O", 0.2909, 0.7517, 0.8006], ["Y", 0.2949, 0.0863, 0.7264], ["O", 0.5478, 0.9281, 0.7131], ["O", 0.279, 0.7519, 0.7004], ["O", 0.6854, 0.8235, 0.9596], ["O", 0.0739, 0.2666, 0.8501], ["Y", 0.4681, 0.8289, 0.6701], ["O", 0.4904, 0.0076, 0.6463], ["Y", 0.725, 0.9313, 0.8107], ["Al", 0.3894, 0.8118, 0.7304], ["Al", 0.5573, 0.8618, 0.8794], ["O", 0.3657, 0.1844, 0.6456], ["O", 0.2023, 0.3424, 0.6483], ["Al", 0.8279, 0.3329, 0.6601], ["O", 0.1903, 0.3303, 0.9615], ["O", 0.9612, 0.4867, 0.6439], ["O", 0.0933, 0.9414, 0.7452], ["O", 0.3863, 0.7111, 0.9563], ["O", 0.491, 0.4784, 0.9593], ["O", 0.6581, 0.4769, 0.775], ["Y", 0.0327, 0.1658, 0.68], ["O", 0.3634, 0.0358, 0.8104], ["Y", 0.0822, 0.647, 0.6767], ["O", 0.8427, 0.1674, 0.9578], ["Y", 0.8675, 0.782, 0.883], ["Y", 0.0398, 0.3371, 0.9345], ["O", 0.2608, 0.0983, 0.9613], ["Y", 0.0698, 0.7107, 0.7526], ["Y", 0.6446, 0.3584, 0.7337], ["O", 0.6118, 0.9691, 0.8483], ["O", 0.7648, 0.7959, 0.7117], ["O", 0.534, 0.4996, 0.6447], ["O", 0.966, 0.9599, 0.921], ["O", 0.0151, 0.0262, 0.6418], ["Y", 0.9384, 0.3738, 0.7878], ["Al", 0.3905, 0.9265, 0.7873], ["O", 0.9414, 0.7203, 0.9647], ["Y", 0.9259, 0.3528, 0.8661], ["Al", 0.1354, 0.674, 0.8217], ["Y", 0.7921, 0.9892, 0.9282], ["O", 0.3856, 0.5499, 0.6909], ["O", 0.1425, 0.8354, 0.6473], ["Y", 0.9947, 0.0263, 0.7733], ["O", 0.2838, 0.6442, 0.646], ["O", 0.1906, 0.168, 0.8001], ["Al", 0.4216, 0.8692, 0.9393], ["O", 0.0968, 0.4324, 0.6916], ["O", 0.4818, 0.1959, 0.6959], ["Y", 0.1832, 0.708, 0.8866], ["O", 0.9018, 0.1721, 0.896], ["O", 0.599, 0.4999, 0.7088], ["O", 0.768, 0.6142, 0.851], ["O", 0.7929, 0.2861, 0.7504], ["Y", 0.5597, 0.6455, 0.9282], ["O", 0.3262, 0.4235, 0.8266], ["O", 0.3905, 0.7102, 0.8782], ["Y", 0.606, 0.4269, 0.8774], ["Y", 0.6153, 0.1876, 0.927], ["Y", 0.4374, 0.3223, 0.795], ["Al", 0.1388, 0.2902, 0.8132], ["Y", 0.1031, 0.8946, 0.9383], ["O", 0.6632, 0.2985, 0.6455], ["Y", 0.3791, 0.6019, 0.7976], ["O", 0.631, 0.8115, 0.6476], ["O", 0.0458, 0.0077, 0.8668], ["O", 0.8226, 0.3747, 0.6962], ["Y", 0.3416, 0.2937, 0.9322], ["Y", 0.1523, 0.989, 0.8308], ["O", 0.138, 0.7957, 0.8461], ["Al", 0.2418, 0.4959, 0.6678], ["O", 0.6154, 0.7077, 0.8005], ["O", 0.987, 0.7068, 0.7087], ["O", 0.2737, 0.8551, 0.9229], ["O", 0.4994, 0.0169, 0.9619], ["Al", 0.5005, 0.1613, 0.6596], ["O", 0.7211, 0.603, 0.9126], ["O", 0.4761, 0.2366, 0.907], ["Y", 0.8584, 0.5377, 0.9334], ["O", 0.6876, 0.824, 0.8916], ["O", 0.0051, 0.489, 0.9587], ["Y", 0.7171, 0.0589, 0.7423]]}, "structure_after_r2scan": {"lattice_angstrom": [[9.567, 5.524, 0.0], [-9.567, 5.524, 0.0], [0.0, 0.0, 46.267]], "sites_fractional": [["Ga", 0.993, 0.497, 0.6051], ["Ga", 0.1634, 0.8347, 0.6073], ["Ga", 0.9982, 0.0048, 0.6032], ["Ga", 0.1695, 0.3323, 0.6076], ["Ga", 0.3221, 0.6597, 0.606], ["Ga", 0.3318, 0.1674, 0.6063], ["Ga", 0.5026, 0.4992, 0.6064], ["Ga", 0.6601, 0.8292, 0.6084], ["Ga", 0.4975, 0.9996, 0.6058], ["Ga", 0.6621, 0.3309, 0.6054], ["Ga", 0.8345, 0.6726, 0.6071], ["Ga", 0.8342, 0.1658, 0.6089], ["N", 0.1597, 0.6663, 0.5926], ["N", 0.3303, 0.9987, 0.5927], ["N", 0.1689, 0.1703, 0.5917], ["N", 0.3338, 0.4998, 0.5931], ["N", 0.4924, 0.8291, 0.5937], ["N", 0.4986, 0.3318, 0.5916], ["N", 0.6673, 0.669, 0.5927], ["N", 0.8251, 0.998, 0.5932], ["N", 0.6676, 0.1648, 0.5927], ["N", 0.8271, 0.5014, 0.5927], ["N", 0.9999, 0.836, 0.5918], ["N", 0.0015, 0.3321, 0.5933], ["Ga", 0.1658, 0.6672, 0.5504], ["Ga", 0.3326, 0.9998, 0.5505], ["Ga", 0.168, 0.1681, 0.5499], ["Ga", 0.3334, 0.4996, 0.5507], ["Ga", 0.4993, 0.8327, 0.5509], ["Ga", 0.4999, 0.3332, 0.5501], ["Ga", 0.6672, 0.6673, 0.5508], ["Ga", 0.831, 0.9998, 0.5508], ["Ga", 0.6675, 0.1664, 0.5506], ["Ga", 0.832, 0.5007, 0.5504], ["Ga", 0.0, 0.833, 0.5501], ["Ga", 0.0004, 0.3325, 0.5509], ["N", 0.0, 0.5, 0.5365], ["N", 0.1667, 0.8333, 0.5365], ["N", 0.0, 0.0, 0.5365], ["N", 0.1667, 0.3333, 0.5365], ["N", 0.3333, 0.6667, 0.5365], ["N", 0.3333, 0.1667, 0.5365], ["N", 0.5, 0.5, 0.5365], ["N", 0.6667, 0.8333, 0.5365], ["N", 0.5, 0.0, 0.5365], ["N", 0.6667, 0.3333, 0.5365], ["N", 0.8333, 0.6667, 0.5365], ["N", 0.8333, 0.1667, 0.5365], ["Ga", 0.0, 0.5, 0.4942], ["Ga", 0.1667, 0.8333, 0.4942], ["Ga", 0.0, 0.0, 0.4942], ["Ga", 0.1667, 0.3333, 0.4942], ["Ga", 0.3333, 0.6667, 0.4942], ["Ga", 0.3333, 0.1667, 0.4942], ["Ga", 0.5, 0.5, 0.4942], ["Ga", 0.6667, 0.8333, 0.4942], ["Ga", 0.5, 0.0, 0.4942], ["Ga", 0.6667, 0.3333, 0.4942], ["Ga", 0.8333, 0.6667, 0.4942], ["Ga", 0.8333, 0.1667, 0.4942], ["N", 0.1667, 0.6667, 0.4803], ["N", 0.3333, 1.0, 0.4803], ["N", 0.1667, 0.1667, 0.4803], ["N", 0.3333, 0.5, 0.4803], ["N", 0.5, 0.8333, 0.4803], ["N", 0.5, 0.3333, 0.4803], ["N", 0.6667, 0.6667, 0.4803], ["N", 0.8333, 1.0, 0.4803], ["N", 0.6667, 0.1667, 0.4803], ["N", 0.8333, 0.5, 0.4803], ["N", 0.0, 0.8333, 0.4803], ["N", 1.0, 0.3333, 0.4803], ["Ga", 0.1667, 0.6667, 0.438], ["Ga", 0.3333, 1.0, 0.438], ["Ga", 0.1667, 0.1667, 0.438], ["Ga", 0.3333, 0.5, 0.438], ["Ga", 0.5, 0.8333, 0.438], ["Ga", 0.5, 0.3333, 0.438], ["Ga", 0.6667, 0.6667, 0.438], ["Ga", 0.8333, 1.0, 0.438], ["Ga", 0.6667, 0.1667, 0.438], ["Ga", 0.8333, 0.5, 0.438], ["Ga", 0.0, 0.8333, 0.438], ["Ga", 1.0, 0.3333, 0.438], ["N", 0.0, 0.5, 0.4242], ["N", 0.1667, 0.8333, 0.4242], ["N", 0.0, 0.0, 0.4242], ["N", 0.1667, 0.3333, 0.4242], ["N", 0.3333, 0.6667, 0.4242], ["N", 0.3333, 0.1667, 0.4242], ["N", 0.5, 0.5, 0.4242], ["N", 0.6667, 0.8333, 0.4242], ["N", 0.5, 0.0, 0.4242], ["N", 0.6667, 0.3333, 0.4242], ["N", 0.8333, 0.6667, 0.4242], ["N", 0.8333, 0.1667, 0.4242], ["Ga", 0.0, 0.5, 0.3819], ["Ga", 0.1667, 0.8333, 0.3819], ["Ga", 0.0, 0.0, 0.3819], ["Ga", 0.1667, 0.3333, 0.3819], ["Ga", 0.3333, 0.6667, 0.3819], ["Ga", 0.3333, 0.1667, 0.3819], ["Ga", 0.5, 0.5, 0.3819], ["Ga", 0.6667, 0.8333, 0.3819], ["Ga", 0.5, 0.0, 0.3819], ["Ga", 0.6667, 0.3333, 0.3819], ["Ga", 0.8333, 0.6667, 0.3819], ["Ga", 0.8333, 0.1667, 0.3819], ["N", 0.1667, 0.6667, 0.3681], ["N", 0.3333, 1.0, 0.3681], ["N", 0.1667, 0.1667, 0.3681], ["N", 0.3333, 0.5, 0.3681], ["N", 0.5, 0.8333, 0.3681], ["N", 0.5, 0.3333, 0.3681], ["N", 0.6667, 0.6667, 0.3681], ["N", 0.8333, 1.0, 0.3681], ["N", 0.6667, 0.1667, 0.3681], ["N", 0.8333, 0.5, 0.3681], ["N", 0.0, 0.8333, 0.3681], ["N", 1.0, 0.3333, 0.3681], ["H", 0.3333, 1.0, 0.346], ["H", 0.1667, 0.1667, 0.346], ["H", 0.3333, 0.5, 0.346], ["H", 0.5, 0.8333, 0.346], ["H", 0.6667, 0.6667, 0.346], ["H", 0.6667, 0.1667, 0.346], ["H", 0.8333, 0.5, 0.346], ["H", 0.0, 0.8333, 0.346], ["H", 1.0, 0.3333, 0.346], ["Ga", 0.9999, 0.4971, 0.9977], ["Ga", 0.167, 0.8307, 0.0075], ["Ga", 0.0041, 0.0068, 0.0076], ["Ga", 0.1724, 0.3373, 0.9999], ["Ga", 0.344, 0.672, 0.9957], ["Ga", 0.3248, 0.155, 0.9984], ["Ga", 0.4996, 0.4941, 0.9982], ["Ga", 0.6678, 0.8281, 0.9982], ["Ga", 0.505, 0.0024, 0.0008], ["Ga", 0.6686, 0.335, 0.9985], ["Ga", 0.8444, 0.6723, 0.9996], ["Ga", 0.8345, 0.1689, 0.9976], ["N", 0.171, 0.6644, 0.0122], ["N", 0.335, 0.9976, 0.0149], ["N", 0.1708, 0.1709, 0.0154], ["N", 0.3387, 0.5064, 0.013], ["N", 0.5055, 0.8348, 0.0135], ["N", 0.4952, 0.3245, 0.0125], ["N", 0.6711, 0.6627, 0.0126], ["N", 0.8328, 0.9998, 0.0131], ["N", 0.6711, 0.1697, 0.0136], ["N", 0.8369, 0.502, 0.0136], ["N", 0.0048, 0.8402, 0.0164], ["N", 0.0016, 0.3323, 0.0133], ["Ga", 0.1676, 0.6631, 0.0557], ["Ga", 0.3355, 0.002, 0.0569], ["Ga", 0.1694, 0.1695, 0.0571], ["Ga", 0.3348, 0.5018, 0.0551], ["Ga", 0.5002, 0.8328, 0.0553], ["Ga", 0.4998, 0.3325, 0.0549], ["Ga", 0.6667, 0.6656, 0.055], ["Ga", 0.8305, 0.0002, 0.0561], ["Ga", 0.668, 0.168, 0.0555], ["Ga", 0.8336, 0.4995, 0.0553], ["Ga", 0.9988, 0.8327, 0.0583], ["Ga", 0.9998, 0.3327, 0.0552], ["N", 0.0, 0.5, 0.07], ["N", 0.1667, 0.8333, 0.07], ["N", 0.0, 0.0, 0.07], ["N", 0.1667, 0.3333, 0.07], ["N", 0.3333, 0.6667, 0.07], ["N", 0.3333, 0.1667, 0.07], ["N", 0.5, 0.5, 0.07], ["N", 0.6667, 0.8333, 0.07], ["N", 0.5, 0.0, 0.07], ["N", 0.6667, 0.3333, 0.07], ["N", 0.8333, 0.6667, 0.07], ["N", 0.8333, 0.1667, 0.07], ["Ga", 0.0, 0.5, 0.1123], ["Ga", 0.1667, 0.8333, 0.1123], ["Ga", 0.0, 0.0, 0.1123], ["Ga", 0.1667, 0.3333, 0.1123], ["Ga", 0.3333, 0.6667, 0.1123], ["Ga", 0.3333, 0.1667, 0.1123], ["Ga", 0.5, 0.5, 0.1123], ["Ga", 0.6667, 0.8333, 0.1123], ["Ga", 0.5, 0.0, 0.1123], ["Ga", 0.6667, 0.3333, 0.1123], ["Ga", 0.8333, 0.6667, 0.1123], ["Ga", 0.8333, 0.1667, 0.1123], ["N", 0.1667, 0.6667, 0.1261], ["N", 0.3333, 1.0, 0.1261], ["N", 0.1667, 0.1667, 0.1261], ["N", 0.3333, 0.5, 0.1261], ["N", 0.5, 0.8333, 0.1261], ["N", 0.5, 0.3333, 0.1261], ["N", 0.6667, 0.6667, 0.1261], ["N", 0.8333, 1.0, 0.1261], ["N", 0.6667, 0.1667, 0.1261], ["N", 0.8333, 0.5, 0.1261], ["N", 0.0, 0.8333, 0.1261], ["N", 1.0, 0.3333, 0.1261], ["Ga", 0.1667, 0.6667, 0.1684], ["Ga", 0.3333, 1.0, 0.1684], ["Ga", 0.1667, 0.1667, 0.1684], ["Ga", 0.3333, 0.5, 0.1684], ["Ga", 0.5, 0.8333, 0.1684], ["Ga", 0.5, 0.3333, 0.1684], ["Ga", 0.6667, 0.6667, 0.1684], ["Ga", 0.8333, 1.0, 0.1684], ["Ga", 0.6667, 0.1667, 0.1684], ["Ga", 0.8333, 0.5, 0.1684], ["Ga", 0.0, 0.8333, 0.1684], ["Ga", 1.0, 0.3333, 0.1684], ["N", 0.0, 0.5, 0.1822], ["N", 0.1667, 0.8333, 0.1822], ["N", 0.0, 0.0, 0.1822], ["N", 0.1667, 0.3333, 0.1822], ["N", 0.3333, 0.6667, 0.1822], ["N", 0.3333, 0.1667, 0.1822], ["N", 0.5, 0.5, 0.1822], ["N", 0.6667, 0.8333, 0.1822], ["N", 0.5, 0.0, 0.1822], ["N", 0.6667, 0.3333, 0.1822], ["N", 0.8333, 0.6667, 0.1822], ["N", 0.8333, 0.1667, 0.1822], ["Ga", 0.0, 0.5, 0.2245], ["Ga", 0.1667, 0.8333, 0.2245], ["Ga", 0.0, 0.0, 0.2245], ["Ga", 0.1667, 0.3333, 0.2245], ["Ga", 0.3333, 0.6667, 0.2245], ["Ga", 0.3333, 0.1667, 0.2245], ["Ga", 0.5, 0.5, 0.2245], ["Ga", 0.6667, 0.8333, 0.2245], ["Ga", 0.5, 0.0, 0.2245], ["Ga", 0.6667, 0.3333, 0.2245], ["Ga", 0.8333, 0.6667, 0.2245], ["Ga", 0.8333, 0.1667, 0.2245], ["N", 0.1667, 0.6667, 0.2384], ["N", 0.3333, 1.0, 0.2384], ["N", 0.1667, 0.1667, 0.2384], ["N", 0.3333, 0.5, 0.2384], ["N", 0.5, 0.8333, 0.2384], ["N", 0.5, 0.3333, 0.2384], ["N", 0.6667, 0.6667, 0.2384], ["N", 0.8333, 1.0, 0.2384], ["N", 0.6667, 0.1667, 0.2384], ["N", 0.8333, 0.5, 0.2384], ["N", 0.0, 0.8333, 0.2384], ["N", 1.0, 0.3333, 0.2384], ["H", 0.3333, 1.0, 0.2604], ["H", 0.1667, 0.1667, 0.2604], ["H", 0.3333, 0.5, 0.2604], ["H", 0.5, 0.8333, 0.2604], ["H", 0.6667, 0.6667, 0.2604], ["H", 0.6667, 0.1667, 0.2604], ["H", 0.8333, 0.5, 0.2604], ["H", 0.0, 0.8333, 0.2604], ["H", 1.0, 0.3333, 0.2604], ["O", 0.5648, 0.9917, 0.7872], ["Al", 0.0116, 0.88, 0.6584], ["O", 0.0392, 0.4922, 0.7427], ["Al", 0.0321, 0.1442, 0.8808], ["O", 0.7617, 0.9196, 0.7644], ["O", 0.2221, 0.2424, 0.7102], ["O", 0.7916, 0.2925, 0.8265], ["O", 0.4006, 0.4595, 0.7647], ["O", 0.1469, 0.4097, 0.7856], ["O", 0.0929, 0.4799, 0.8981], ["O", 0.3909, 0.6757, 0.7497], ["O", 0.9987, 0.7144, 0.9051], ["O", 0.0195, 0.9507, 0.6929], ["O", 0.9327, 0.1641, 0.7975], ["Y", 0.2654, 0.4591, 0.8714], ["O", 0.6836, 0.348, 0.9593], ["O", 0.9832, 0.6066, 0.7966], ["Y", 0.4043, 0.3518, 0.6797], ["O", 0.8584, 0.7189, 0.6471], ["Al", 0.9227, 0.8198, 0.7214], ["O", 0.1684, 0.2648, 0.9028], ["O", 0.304, 0.8847, 0.7518], ["O", 0.1055, 0.5292, 0.8427], ["O", 0.4367, 0.4675, 0.8965], ["O", 0.5541, 0.9477, 0.9121], ["Y", 0.7899, 0.6369, 0.8051], ["Y", 0.6223, 0.6461, 0.7496], ["O", 0.8534, 0.712, 0.756], ["O", 0.923, 0.881, 0.8103], ["Y", 0.6725, 0.6611, 0.6738], ["O", 0.8533, 0.1901, 0.6493], ["O", 0.9159, 0.1778, 0.7199], ["Al", 0.9266, 0.3472, 0.7201], ["Y", 0.2418, 0.451, 0.7353], ["O", 0.5221, 0.2945, 0.8366], ["O", 0.4335, 0.2007, 0.7555], ["Y", 0.574, 0.1331, 0.8283], ["O", 0.7653, 0.3578, 0.8973], ["O", 0.2809, 0.7432, 0.8015], ["Y", 0.2801, 0.0752, 0.7256], ["O", 0.5354, 0.9197, 0.7136], ["O", 0.269, 0.7422, 0.7004], ["O", 0.6791, 0.8173, 0.9593], ["O", 0.0648, 0.2609, 0.8502], ["Y", 0.4615, 0.82, 0.6709], ["O", 0.4851, 0.9998, 0.6467], ["Y", 0.7155, 0.9219, 0.8105], ["Al", 0.3766, 0.8027, 0.7307], ["Al", 0.5486, 0.8547, 0.8793], ["O", 0.3604, 0.1778, 0.6455], ["O", 0.1955, 0.3363, 0.6482], ["Al", 0.8208, 0.3258, 0.66], ["O", 0.1808, 0.3214, 0.9614], ["O", 0.9541, 0.4802, 0.644], ["O", 0.0798, 0.9316, 0.7456], ["O", 0.3808, 0.7077, 0.9564], ["O", 0.4834, 0.4731, 0.9593], ["O", 0.6447, 0.4642, 0.775], ["Y", 0.024, 0.1599, 0.6803], ["O", 0.3519, 0.0276, 0.8103], ["Y", 0.0738, 0.6403, 0.6769], ["O", 0.835, 0.161, 0.9577], ["Y", 0.8587, 0.7737, 0.8828], ["Y", 0.0315, 0.33, 0.9341], ["O", 0.2534, 0.0925, 0.9617], ["Y", 0.0557, 0.7007, 0.7526], ["Y", 0.6306, 0.3457, 0.7338], ["O", 0.6026, 0.9608, 0.8482], ["O", 0.752, 0.7877, 0.712], ["O", 0.527, 0.4933, 0.6449], ["O", 0.9564, 0.9521, 0.9211], ["O", 0.0104, 0.0215, 0.6421], ["Y", 0.9273, 0.3661, 0.7879], ["Al", 0.3777, 0.9165, 0.7875], ["O", 0.9375, 0.7161, 0.9647], ["Y", 0.9169, 0.3455, 0.8659], ["Al", 0.1235, 0.6664, 0.8217], ["Y", 0.7834, 0.9831, 0.9277], ["O", 0.3757, 0.5412, 0.6911], ["O", 0.1366, 0.8309, 0.6476], ["Y", 0.9851, 0.0218, 0.7732], ["O", 0.2768, 0.6373, 0.6461], ["O", 0.1789, 0.1601, 0.8004], ["Al", 0.415, 0.8648, 0.939], ["O", 0.0865, 0.4221, 0.6915], ["O", 0.4722, 0.1865, 0.696], ["Y", 0.175, 0.7011, 0.8863], ["O", 0.8937, 0.1656, 0.8961], ["O", 0.5892, 0.4904, 0.7088], ["O", 0.7581, 0.6064, 0.851], ["O", 0.7815, 0.2764, 0.7505], ["Y", 0.553, 0.6386, 0.9277], ["O", 0.3154, 0.4157, 0.8266], ["O", 0.3824, 0.7027, 0.8785], ["Y", 0.5983, 0.4192, 0.8773], ["Y", 0.6111, 0.1832, 0.9272], ["Y", 0.4249, 0.3119, 0.795], ["Al", 0.1278, 0.2829, 0.8132], ["Y", 0.0967, 0.8898, 0.9376], ["O", 0.6562, 0.2917, 0.6455], ["Y", 0.3682, 0.5928, 0.7971], ["O", 0.625, 0.8044, 0.6478], ["O", 0.032, 0.9988, 0.8665], ["O", 0.8112, 0.3625, 0.6962], ["Y", 0.3346, 0.2881, 0.9321], ["Y", 0.1398, 0.9806, 0.8305], ["O", 0.1273, 0.7887, 0.8462], ["Al", 0.2327, 0.4882, 0.668], ["O", 0.6052, 0.698, 0.8004], ["O", 0.9765, 0.7004, 0.7082], ["O", 0.2669, 0.8497, 0.9227], ["O", 0.4939, 0.012, 0.9619], ["Al", 0.4938, 0.1535, 0.6598], ["O", 0.714, 0.5956, 0.9126], ["O", 0.4699, 0.2302, 0.9075], ["Y", 0.8532, 0.5324, 0.9331], ["O", 0.6788, 0.8163, 0.8915], ["O", 0.9995, 0.4828, 0.9587], ["Y", 0.7056, 0.0495, 0.7426]]}, "definitions": "The barrier for holes is the channel's valence edge less the insulator's, and that for electrons is the insulator's conduction edge less the channel's. By our own rule, the glass's valence edge passes over one filled level for every 20 anions, which in oxides usually puts it 0.2 to 0.7 eV under the highest, and with nitrogen can put it further. Its conduction edge passes over up to as many empty levels that are spread over fewer than ten atoms.", "run_times": ["r²SCAN and HSE06 on the channel's crystal (4 atoms): 11 s on 16 vCPUs (Intel Xeon).", "melt, quench and vibrations of the glass with PET-MAD, 6 runs (100 atoms): 963 to 3,438 s each on 4 vCPUs (AMD EPYC, Intel Xeon).", "r²SCAN relaxation of the glass in the DFT code, 6 runs (100 atoms): 77 to 180 s each on 16 vCPUs (AMD EPYC, Intel Xeon).", "levels of the glass in the DFT code, once with HSE06 and twice with dielectric-dependent PBE0, 6 runs (100 atoms): 174 to 291 s each on 16 vCPUs (AMD EPYC, Intel Xeon).", "melt and quench of the insulator on the channel with PET-MAD, 10 runs (287 atoms): 664 to 2,624 s each on 16 vCPUs (AMD EPYC, Intel Xeon).", "r²SCAN relaxation of the stack in the DFT code, 10 runs (377 atoms): 373 to 701 s each on 16 vCPUs (AMD EPYC, Intel Xeon)."]}